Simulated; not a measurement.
{"material": "amorphous Ge₁₈S₈₂", "family": "infrared chalcogenide glasses", "design": {"base": "S", "second": "Ge", "second_percent": 18, "third": null, "third_percent": 0, "fourth": null, "fourth_percent": 0}, "nominal_atomic_percent": {"Ge": 18.0, "S": 82.0}, "method": "One cell of this glass, which learned potentials quenched from the melt and DFT then relaxed. One cell's values scatter about the glass's. The melts were cooled under a load, which was chosen to bring six trial glasses near their measured densities. So fast a quench leaves more disorder than a real glass has, and the composition may really crystallise or unmix. VASP then calculated the cells in r²SCAN+rVV10 at one k-point, without spin. A cell counts as relaxed if no force is over 0.15 eV/Å. A learned potential proposes how the ions follow a strain or a field, and directions in which it slides are pinned. That can leave one cell's modulus a fifth too high. The moduli are Voigt's averages, an upper bound. Neighbours are counted within 0.4 Å of the sum of their covalent radii but not across four-membered rings, and their means are over the atoms. The mean bond length averages each kind of bond's median. The formation energy is from the elements' crystals and molecules, whose runs had their own cutoff and k-meshes, with no correction. The electrons' responses are plain r²SCAN's. The spectrum is of independent electrons on a finer mesh, with the empty bands raised by HSE06's shift. Tauc's line is fitted where α is 100,000 to 400,000 per cm. The index is at 1550 nm, from that spectrum alone. The index leaves out the defects' absorption, below the Tauc gap or under 0.25 eV in r²SCAN. A nearly gapless cell's index can be a fifth from the others'.", "check_against_measurements": {"summary": "Against measurements on chalcogenide films and glasses, this method's mean error, and its root-mean-square error in a change, were: density 3% low and 4% (32 cases, and 1 with no value); Young's modulus 14% low and 20% (32 cases); index 7% high and 11% (18 cases); dielectric constant κ 4% high and 24% (8 cases, and 2 with no value); Tauc gap 22% low and 29% (27 cases). Over amorphous materials of all sorts, they were 1% high and 2% for 50 bond lengths, and 1% high and 13% for 53 coordination numbers. Between like materials the Tauc gap did no better than predicting no change. There were too few cases to judge dielectric constant κ. No formation energy or thermal conductivity was compared.", "properties": {"density": {"bar": "met", "least_change_taken_as_resolved": "10%"}, "Young's modulus": {"bar": "missed, with an error in a change of 20%, against a bar of 13% and 44% for predicting no change", "least_change_taken_as_resolved": "22%"}, "refractive index": {"bar": "missed, with an error in a change of 11%, against a bar of 3.5% and 22% for predicting no change", "least_change_taken_as_resolved": "13%"}, "mean bond length": {"bar": "missed, with an error in a change of 2.7% among films, against a bar of 2% and 22% for predicting no change", "least_change_taken_as_resolved": "4%"}, "mean coordination number": {"bar": "missed, with an error in a change of 13% (15% among films), against a bar of 10% and 69% for predicting no change", "least_change_taken_as_resolved": "17%"}}, "failed": {"Tauc gap, between like materials": "an error in a change of 29%, against a bar of 9% and 24% for predicting no change"}}, "atoms_in_the_cell": {"Ge": 18, "S": 82}, "density_g_per_cm3": 2.387, "youngs_modulus_gpa": 12.09, "mean_coordination": 2.36, "mean_bond_length_angstrom": 2.171, "formation_energy_ev_per_atom": -0.108, "static_dielectric_constant": 5.36, "refractive_index": 2.063, "tauc_gap_ev": 2.468, "bulk_modulus_gpa": 9.149, "shear_modulus_gpa": 4.724, "electronic_dielectric_constant": 4.343, "hse06_gap_between_levels_at_gamma_ev": 2.615, "failures": [], "structure_from_the_learned_potential": {"cubic_cell_side_angstrom": 13.907, "positions_angstrom": {"Ge": [[13.052, 5.168, 12.673], [9.714, 5.796, 13.694], [4.971, 9.242, 0.088], [0.591, 7.75, 3.482], [2.237, 10.5, 2.169], [8.746, 10.695, 0.802], [9.776, 13.247, 13.085], [13.198, 5.12, 5.439], [5.764, 11.054, 7.793], [0.659, 5.817, 9.648], [3.545, 3.233, 0.341], [12.635, 9.914, 5.526], [2.11, 0.14, 0.954], [0.239, 2.642, 13.409], [7.408, 12.279, 4.943], [7.594, 8.414, 8.536], [8.632, 1.02, 4.8], [4.307, 6.404, 13.758]], "S": [[8.798, 10.734, 4.07], [8.4, 13.569, 11.344], [13.876, 0.733, 0.582], [1.954, 11.782, 9.708], [7.823, 10.656, 8.48], [4.912, 6.05, 5.326], [11.517, 4.634, 4.001], [10.98, 10.511, 0.767], [2.22, 6.854, 6.992], [11.014, 13.443, 3.036], [2.626, 11.457, 12.805], [1.381, 13.729, 9.213], [9.686, 7.172, 1.55], [6.055, 2.615, 9.841], [5.987, 7.428, 0.912], [5.69, 8.157, 9.679], [13.886, 2.921, 8.111], [3.405, 1.704, 1.931], [0.83, 6.324, 11.802], [13.096, 11.434, 3.957], [4.387, 10.707, 1.661], [0.543, 9.714, 0.907], [12.415, 8.179, 4.153], [0.646, 7.702, 1.248], [12.853, 3.197, 11.648], [7.978, 6.096, 12.244], [12.428, 5.832, 8.871], [5.974, 7.793, 5.507], [4.54, 1.266, 10.504], [10.359, 1.4, 3.401], [3.325, 8.206, 12.906], [0.587, 13.439, 7.349], [1.037, 11.333, 11.466], [10.748, 10.05, 6.732], [2.254, 2.801, 12.508], [0.139, 3.107, 6.084], [1.748, 12.641, 2.646], [8.361, 12.887, 0.837], [10.27, 3.058, 6.786], [1.078, 5.708, 4.18], [8.071, 9.735, 12.812], [3.44, 2.061, 6.712], [8.753, 6.038, 3.038], [1.554, 3.823, 9.031], [11.419, 6.613, 12.513], [6.206, 10.549, 12.643], [10.829, 1.063, 9.448], [10.923, 1.238, 13.246], [5.282, 13.338, 10.27], [11.249, 11.543, 12.901], [8.741, 5.874, 10.369], [5.558, 3.504, 13.282], [9.915, 2.8, 8.811], [9.529, 13.4, 9.64], [6.606, 1.805, 8.098], [6.839, 0.176, 3.753], [3.191, 13.388, 13.008], [4.806, 12.99, 8.255], [12.548, 6.656, 7.009], [4.84, 5.027, 12.083], [2.203, 12.873, 6.205], [4.478, 9.348, 8.51], [2.015, 7.436, 8.936], [13.148, 9.509, 8.716], [0.396, 9.9, 7.046], [11.625, 10.838, 8.436], [5.415, 2.586, 6.573], [8.501, 3.058, 5.73], [2.91, 0.662, 5.278], [10.013, 5.987, 4.595], [12.494, 13.27, 4.558], [3.177, 5.196, 1.329], [9.357, 2.554, 12.964], [9.463, 3.758, 0.719], [7.718, 7.396, 6.522], [7.742, 9.799, 2.59], [8.877, 13.281, 6.293], [5.546, 11.217, 5.566], [13.563, 4.389, 0.78], [9.387, 7.71, 9.678], [3.913, 5.607, 7.045], [2.134, 9.262, 4.063]]}}, "structure_relaxed_by_dft": {"cubic_cell_side_angstrom": 13.991, "positions_angstrom": {"Ge": [[13.102, 5.147, 12.717], [9.732, 5.703, 13.724], [4.903, 9.328, 13.869], [0.456, 7.989, 3.403], [2.204, 10.69, 2.057], [8.713, 10.667, 0.936], [9.781, 13.206, 13.24], [13.326, 5.259, 5.368], [5.78, 11.087, 7.972], [0.671, 5.778, 9.635], [3.469, 3.371, 0.202], [12.802, 10.096, 5.607], [2.18, 0.259, 0.979], [0.207, 2.615, 13.434], [7.422, 12.298, 5.083], [7.774, 8.515, 8.723], [8.653, 0.975, 4.873], [4.178, 6.528, 13.598]], "S": [[8.787, 10.72, 4.213], [8.488, 13.428, 11.41], [0.009, 0.699, 0.543], [1.281, 11.956, 9.79], [7.902, 10.753, 8.56], [5.196, 6.223, 5.465], [11.609, 4.609, 4.051], [10.957, 10.504, 0.936], [2.346, 6.843, 7.018], [10.981, 13.391, 3.119], [2.355, 11.811, 12.865], [1.367, 13.949, 9.077], [9.519, 7.116, 1.47], [6.457, 2.183, 9.988], [5.87, 7.497, 0.707], [5.732, 7.892, 9.418], [0.056, 2.935, 7.929], [3.333, 1.954, 1.907], [0.771, 6.326, 11.804], [13.512, 11.816, 4.325], [4.349, 10.819, 1.447], [0.502, 9.941, 0.777], [12.394, 8.392, 4.183], [0.527, 7.932, 1.169], [12.831, 3.161, 11.718], [8.046, 5.952, 12.202], [12.545, 5.808, 8.813], [6.316, 7.913, 5.817], [4.752, 1.198, 10.657], [10.331, 1.283, 3.393], [3.212, 8.367, 12.768], [0.772, 13.568, 7.177], [0.668, 12.113, 11.695], [10.942, 10.252, 6.857], [2.192, 2.829, 12.462], [0.369, 3.321, 5.948], [1.936, 12.84, 2.689], [8.304, 12.87, 0.872], [10.365, 2.98, 6.842], [1.075, 5.978, 4.099], [8.096, 9.618, 13.035], [3.587, 2.088, 6.758], [8.798, 5.914, 3.027], [1.55, 3.769, 9.026], [11.466, 6.597, 12.615], [6.327, 10.505, 12.566], [10.897, 1.097, 9.616], [10.959, 1.11, 13.341], [5.108, 13.201, 10.575], [11.25, 11.485, 13.132], [8.955, 5.96, 10.383], [5.503, 3.662, 13.256], [9.959, 2.761, 8.876], [9.74, 13.392, 9.784], [6.687, 1.458, 8.102], [6.838, 0.092, 3.867], [3.317, 13.577, 13.175], [4.539, 12.813, 8.6], [12.667, 6.719, 6.979], [4.788, 5.106, 11.969], [2.469, 13.017, 6.158], [4.611, 9.609, 9.166], [2.101, 7.381, 8.976], [13.315, 9.39, 8.758], [0.488, 9.831, 7.104], [11.902, 10.837, 8.605], [5.583, 2.577, 6.778], [8.606, 3.049, 5.791], [3.113, 0.766, 5.263], [10.1, 5.993, 4.534], [12.385, 13.421, 4.723], [3.0, 5.363, 1.085], [9.433, 2.457, 12.962], [9.51, 3.661, 0.65], [8.085, 7.447, 6.764], [7.735, 9.756, 2.748], [8.929, 13.333, 6.386], [5.523, 11.297, 5.739], [13.632, 4.354, 0.743], [9.538, 7.898, 9.965], [4.032, 5.607, 7.013], [2.013, 9.513, 3.983]]}}, "run_times": ["melt and quench on a learned NEP in LAMMPS, and an anneal on PET-MAD-S 1.6, 6 runs (100 atoms): 904 to 1,274 s each on 4 vCPUs (AMD EPYC, Intel Xeon).", "r²SCAN+rVV10 relaxation in VASP, 6 runs (100 atoms): 247 to 1,029 s each on 16 vCPUs (AMD EPYC, Intel Xeon).", "r²SCAN response to a field in VASP, 4 runs (100 atoms): 1,611 to 2,127 s each on 16 vCPUs (AMD EPYC, Intel Xeon).", "r²SCAN+rVV10 force constants in VASP, 4 runs (100 atoms): 621 to 966 s each on 16 vCPUs (AMD EPYC, Intel Xeon).", "r²SCAN+rVV10 elastic constants in VASP, 6 runs (100 atoms): 717 to 1,658 s each on 16 vCPUs (AMD EPYC, Intel Xeon).", "HSE06 levels in VASP, 4 runs (100 atoms): 132 to 223 s each on 16 vCPUs (AMD EPYC, Intel Xeon).", "r²SCAN optical spectrum in VASP, 4 runs (100 atoms): 341 to 470 s each on 16 vCPUs (AMD EPYC, Intel Xeon)."]}